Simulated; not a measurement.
{"material": "amorphous SiO₂/largely crystalline HfO₂ with an oxide layer of 50% B and 50% Sr", "family": "dipole layers between amorphous silica and largely crystalline hafnia", "design": {"dopant": "B", "codopant": "Sr", "share": 50}, "added_cations_1e14_per_cm2": {"B": 3.63, "Sr": 3.63}, "method": "Learned potentials made this structure. NEP89 quenched the two films, and PET-MAD relaxed them, and then, with every mass set to 25 u, melted the middle of the stack at 5000 K, held it at 3200 K for 4.5 ps, cooled it to 1400 K in 9 ps and then to 100 K, and relaxed it. r²SCAN at 500 eV (PAW, Γ point, dipole correction) then relaxed it for up to 12 steps, towards 0.12 eV/Å. Atoms tagged 0 stayed where the potentials put them, and those tagged 2 moved as one body. The undoped stacks' and crystalline oxides' values were calculated beforehand in the DFT code, with the same PAW files. A threshold shift is the vacuum step of a blank, which is the same stack with a layer of HfO₂, less this stack's.", "check_against_measurements": "This method missed its check: for six elements, differences between mean shifts were 0.32 V off, where 0.25 was allowed and predicting no change gives 0.44. That supports a large change's direction, and not its size. The other quantities are unchecked. No measured shift was compared for B. Measured with Sr alone, in other stacks: the most negative of five caps of unknown dose (Kirsch et al., Applied Physics Letters, 2008), whose shifts were 0.25 to 0.6 V in size (Sivasubramani et al., VLSI Symposium 2007).", "limits": "There is no silicon channel, gate metal or fixed charge, and the layer was put at the interface by hand. The potentials have no explicit long-range electrostatics. PET-MAD's energies favour large dipoles more than r²SCAN's do, so it probably exaggerates differences between layers. The slab's free faces can set its gap. The melt's height is fixed by an assumed volume for each oxide, which the added thickness mostly repeats.", "note": "This is one small glass. Its step scatters from glass to glass by 0.6 to 1.2 V, depending on the layer, so only the mean of many is a prediction. A state's shares are as the DFT code divides it among the atoms, and another division would give other shares.", "zero_of_the_shifts": "The blank only adds HfO₂ to HfO₂, which should shift nothing, yet its vacuum step lies 0.26 ± 0.05 V from that of the stack with no layer, for an unknown cause. So the zero of these shifts is unsure by about that much, and those from the blank were mostly more negative than the measured ones.", "threshold_shift_of_all_cells_V": {"mean": -0.779, "standard_error": 0.09, "cells": 127, "mean_from_the_stack_with_no_layer": -0.516}, "r2SCAN": {"vacuum_step_hafnia_less_silica_eV": -1.976, "slab_gap_eV": 3.757, "highest_filled_state_shares": {"O": 0.95, "Si": 0.04, "Hf": 0.0, "B": 0.0, "Sr": 0.01}, "lowest_empty_state_shares": {"O": 0.41, "Si": 0.0, "Hf": 0.59, "B": 0.0, "Sr": 0.0}, "threshold_shift_V": 1.008, "largest_force_left_eV_per_angstrom": 0.096, "dopants": {"B": {"effective_coordination_number": 2.94, "oxygen_bond_angstrom": 1.372, "share_of_its_oxygens_on_Si": 0.27, "share_of_its_oxygens_on_Hf": 0.45}, "Sr": {"effective_coordination_number": 4.58, "oxygen_bond_angstrom": 2.513, "share_of_its_oxygens_on_Si": 0.35, "share_of_its_oxygens_on_Hf": 0.47}}, "Si_O_Si_bridges": 45, "oxygens_on_one_Si": 6, "O_O_bonds": 0}, "structure_from_the_learned_potentials": {"cell_angstrom": [10.5, 10.5, 29.0], "elements": "O O O Si O O Si O O Si Si Si O O Si Si O Si O Si O Si Si Si O O Si O Si O O O Si Si O O Si O O Si O O Si O O O O O O O O O O Si O Si Si O O Si O O O O O O O O Si O O O O Hf Hf O O O O O O O O Hf Hf O O Hf O O O Hf O O O O Hf Hf O O O O Hf O Hf O O O Hf O Hf Hf O O O O O Hf Hf Hf O O O Hf Hf O O Hf O Hf O O O Hf O Hf O O O O Hf O Hf O B O O O O O Sr Sr O Sr B Sr O B O B O O", "tags": "011011110011110001000010000011011101011110111101000011001110011110001010212112212221211212111111112222111222212212111221122122111222221121122211111111111111111111", "positions_angstrom": [[9.99, 1.163, 5.382], [6.54, 1.156, 10.844], [4.024, 7.796, 13.579], [6.334, 0.602, 7.172], [10.097, 8.102, 9.312], [7.988, 5.2, 13.05], [8.429, 4.081, 11.98], [0.535, 8.947, 11.378], [8.33, 4.993, 7.875], [7.31, 4.896, 9.139], [10.473, 1.634, 9.252], [4.469, 8.468, 9.971], [8.609, 9.928, 10.615], [0.663, 2.656, 10.258], [10.016, 8.405, 7.763], [2.273, 7.023, 6.992], [2.165, 5.665, 6.094], [6.922, 7.395, 11.001], [5.89, 4.426, 8.458], [10.462, 2.546, 6.171], [2.137, 4.033, 8.163], [7.879, 7.685, 5.949], [3.771, 4.021, 11.754], [8.198, 4.75, 6.258], [9.816, 9.944, 7.262], [5.176, 10.099, 6.62], [4.969, 8.501, 6.842], [7.59, 0.715, 6.154], [6.248, 1.941, 12.25], [6.966, 6.392, 9.721], [8.616, 7.689, 7.386], [4.956, 2.932, 11.959], [0.904, 3.848, 11.283], [9.568, 8.644, 10.73], [2.608, 6.528, 8.517], [7.96, 4.18, 10.425], [9.007, 10.452, 5.937], [2.254, 3.502, 12.145], [3.701, 4.516, 10.194], [7.703, 0.55, 9.907], [1.979, 0.312, 12.121], [3.49, 7.952, 6.398], [4.458, 6.857, 12.392], [8.506, 7.623, 11.434], [8.873, 1.615, 9.542], [0.584, 9.313, 14.192], [8.546, 9.016, 5.185], [10.043, 4.077, 12.113], [6.987, 0.029, 8.537], [0.841, 7.789, 7.041], [8.214, 6.169, 5.415], [1.482, 3.083, 5.81], [3.926, 7.218, 10.87], [1.066, 0.312, 13.488], [6.249, 7.796, 6.104], [5.566, 3.624, 7.059], [2.455, 5.124, 9.334], [6.102, 6.771, 12.244], [0.874, 0.279, 9.555], [2.477, 4.132, 6.579], [10.492, 2.224, 7.754], [7.709, 2.721, 12.486], [5.985, 8.724, 10.629], [3.15, 9.497, 10.112], [4.039, 5.3, 12.708], [5.664, 2.043, 7.372], [4.088, 3.887, 6.431], [4.992, 8.235, 8.431], [1.692, 9.981, 10.75], [6.736, 4.058, 6.011], [1.217, 5.187, 10.391], [9.41, 3.754, 5.828], [3.607, 0.395, 21.801], [9.151, 0.315, 19.652], [2.194, 5.652, 22.286], [5.63, 4.869, 16.765], [2.63, 7.367, 18.188], [8.815, 2.153, 23.766], [8.817, 9.149, 23.767], [2.458, 5.692, 20.176], [1.079, 0.402, 22.001], [6.33, 3.903, 22.001], [0.757, 9.153, 23.813], [6.548, 5.733, 18.403], [10.111, 0.401, 23.393], [10.207, 5.41, 19.482], [1.584, 8.938, 16.351], [2.195, 9.152, 22.286], [6.103, 9.174, 16.266], [8.816, 5.653, 23.768], [10.402, 1.343, 13.553], [8.941, 3.867, 19.77], [0.801, 5.267, 16.48], [2.312, 3.899, 18.254], [7.729, 5.695, 20.167], [4.965, 2.407, 19.534], [3.952, 7.413, 19.682], [6.567, 1.999, 18.352], [8.858, 7.396, 21.809], [3.565, 9.15, 23.759], [8.859, 0.397, 21.81], [0.757, 2.153, 23.814], [1.28, 9.157, 18.379], [7.788, 9.117, 20.053], [1.334, 5.81, 18.325], [6.331, 0.404, 22.001], [3.606, 3.899, 21.803], [1.078, 3.902, 21.998], [4.859, 7.402, 23.388], [0.044, 7.475, 18.076], [7.447, 9.153, 22.294], [2.193, 2.153, 22.286], [7.857, 7.324, 18.06], [6.005, 2.152, 23.814], [5.012, 9.174, 19.8], [7.612, 3.883, 18.263], [5.27, 0.434, 18.075], [4.858, 0.401, 23.386], [10.111, 3.901, 23.392], [1.215, 2.029, 18.3], [2.452, 2.107, 20.154], [1.08, 7.401, 22.0], [6.332, 7.403, 22.003], [3.629, 3.906, 19.761], [4.859, 3.902, 23.387], [6.005, 5.651, 23.815], [2.58, 0.468, 18.106], [6.432, 9.163, 18.167], [2.185, 0.268, 14.808], [7.445, 2.153, 22.293], [3.564, 2.15, 23.756], [3.566, 5.653, 23.758], [0.758, 5.651, 23.813], [10.111, 7.401, 23.392], [2.516, 9.181, 20.084], [9.134, 7.434, 19.637], [3.608, 7.398, 21.801], [7.703, 2.075, 20.159], [10.302, 9.117, 19.935], [8.856, 3.9, 21.81], [7.446, 5.653, 22.295], [6.005, 9.154, 23.814], [3.887, 0.417, 19.631], [7.827, 0.406, 18.104], [1.484, 9.6, 15.214], [6.146, 2.551, 16.399], [0.059, 0.303, 18.113], [6.678, 4.118, 14.728], [7.355, 6.406, 15.006], [0.237, 2.925, 16.794], [5.074, 7.129, 15.562], [4.74, 0.428, 15.363], [5.323, 7.358, 18.118], [9.616, 6.954, 15.588], [7.348, 5.294, 14.275], [8.553, 2.116, 14.774], [10.212, 2.293, 19.637], [6.139, 3.872, 15.973], [4.982, 5.451, 19.672], [10.49, 4.149, 16.175], [9.444, 4.356, 15.383], [6.088, 1.106, 13.581]]}, "structure_after_r2SCAN": {"cell_angstrom": [10.5, 10.5, 29.0], "elements": "O O O Si O O Si O O Si Si Si O O Si Si O Si O Si O Si Si Si O O Si O Si O O O Si Si O O Si O O Si O O Si O O O O O O O O O O Si O Si Si O O Si O O O O O O O O Si O O O O Hf Hf O O O O O O O O Hf Hf O O Hf O O O Hf O O O O Hf Hf O O O O Hf O Hf O O O Hf O Hf Hf O O O O O Hf Hf Hf O O O Hf Hf O O Hf O Hf O O O Hf O Hf O O O O Hf O Hf O B O O O O O Sr Sr O Sr B Sr O B O B O O", "tags": "011011110011110001000010000011011101011110111101000011001110011110001010212112212221211212111111112222111222212212111221122122111222221121122211111111111111111111", "positions_angstrom": [[9.99, 1.163, 5.382], [6.557, 1.147, 10.814], [4.019, 7.802, 13.606], [6.334, 0.602, 7.172], [10.092, 8.081, 9.308], [8.101, 5.184, 12.936], [8.517, 4.02, 11.905], [0.558, 8.935, 11.35], [8.33, 4.993, 7.875], [7.31, 4.896, 9.139], [10.507, 1.607, 9.234], [4.498, 8.447, 9.967], [8.613, 9.907, 10.61], [0.757, 2.602, 10.226], [10.016, 8.405, 7.763], [2.273, 7.023, 6.992], [2.165, 5.665, 6.094], [6.937, 7.386, 11.055], [5.89, 4.426, 8.458], [10.462, 2.546, 6.171], [2.137, 4.033, 8.163], [7.879, 7.685, 5.949], [3.838, 4.03, 11.728], [8.198, 4.75, 6.258], [9.816, 9.944, 7.262], [5.176, 10.099, 6.62], [4.969, 8.501, 6.842], [7.59, 0.715, 6.154], [6.302, 1.938, 12.216], [6.948, 6.354, 9.799], [8.616, 7.689, 7.386], [5.054, 2.978, 11.935], [0.985, 3.785, 11.26], [9.579, 8.632, 10.723], [2.608, 6.528, 8.517], [8.028, 4.142, 10.367], [9.007, 10.452, 5.937], [2.341, 3.461, 12.116], [3.743, 4.534, 10.174], [7.727, 0.54, 9.892], [2.084, 0.266, 12.044], [3.49, 7.952, 6.398], [4.46, 6.873, 12.412], [8.527, 7.62, 11.454], [8.913, 1.59, 9.551], [0.758, 9.203, 14.068], [8.546, 9.016, 5.185], [10.12, 3.973, 12.083], [6.987, 0.029, 8.537], [0.841, 7.789, 7.041], [8.214, 6.169, 5.415], [1.482, 3.083, 5.81], [3.963, 7.205, 10.881], [1.195, 0.234, 13.414], [6.249, 7.796, 6.104], [5.566, 3.624, 7.059], [2.477, 5.118, 9.326], [6.122, 6.828, 12.344], [0.889, 0.235, 9.508], [2.477, 4.132, 6.579], [10.492, 2.224, 7.754], [7.789, 2.672, 12.425], [6.003, 8.704, 10.643], [3.167, 9.448, 10.055], [4.073, 5.305, 12.7], [5.664, 2.043, 7.372], [4.088, 3.887, 6.431], [4.992, 8.235, 8.431], [1.721, 9.943, 10.689], [6.736, 4.058, 6.011], [1.256, 5.155, 10.401], [9.41, 3.754, 5.828], [3.89, 0.269, 21.648], [9.407, 0.205, 19.5], [2.478, 5.526, 22.133], [5.835, 4.78, 16.652], [2.869, 7.238, 18.035], [9.098, 2.027, 23.613], [9.1, 9.023, 23.614], [2.718, 5.562, 20.02], [1.362, 0.276, 21.848], [6.614, 3.777, 21.848], [1.04, 9.027, 23.66], [6.804, 5.636, 18.254], [10.394, 0.275, 23.24], [10.47, 5.288, 19.355], [1.764, 8.791, 16.205], [2.478, 9.026, 22.133], [6.36, 9.101, 16.131], [9.099, 5.527, 23.615], [10.513, 1.234, 13.498], [9.197, 3.756, 19.615], [0.978, 5.118, 16.362], [2.578, 3.768, 18.095], [7.988, 5.575, 20.016], [5.227, 2.288, 19.411], [4.2, 7.288, 19.515], [6.819, 1.883, 18.221], [9.142, 7.27, 21.656], [3.848, 9.024, 23.606], [9.142, 0.271, 21.657], [1.04, 2.027, 23.661], [1.519, 9.027, 18.239], [8.047, 9.019, 19.918], [1.578, 5.676, 18.172], [6.614, 0.278, 21.848], [3.889, 3.773, 21.65], [1.361, 3.776, 21.845], [5.142, 7.276, 23.235], [0.294, 7.345, 17.942], [7.73, 9.027, 22.141], [2.476, 2.027, 22.133], [8.088, 7.24, 17.95], [6.288, 2.026, 23.661], [5.26, 9.049, 19.649], [7.861, 3.772, 18.112], [5.522, 0.325, 17.945], [5.141, 0.275, 23.233], [10.394, 3.775, 23.239], [1.468, 1.911, 18.135], [2.713, 1.978, 19.997], [1.363, 7.275, 21.847], [6.615, 7.277, 21.85], [3.893, 3.784, 19.606], [5.142, 3.776, 23.234], [6.288, 5.526, 23.662], [2.838, 0.342, 17.933], [6.687, 9.046, 18.029], [2.319, 0.186, 14.717], [7.728, 2.027, 22.14], [3.847, 2.024, 23.604], [3.849, 5.527, 23.605], [1.042, 5.525, 23.66], [10.394, 7.275, 23.239], [2.771, 9.058, 19.933], [9.391, 7.316, 19.486], [3.891, 7.272, 21.648], [7.974, 1.962, 20.011], [10.557, 9.0, 19.793], [9.139, 3.774, 21.657], [7.729, 5.527, 22.142], [6.288, 9.028, 23.661], [4.135, 0.298, 19.473], [8.084, 0.302, 17.956], [1.664, 9.482, 15.087], [6.344, 2.463, 16.297], [0.312, 0.182, 17.982], [6.916, 4.042, 14.649], [7.717, 6.289, 15.0], [0.47, 2.772, 16.64], [5.442, 7.059, 15.364], [4.859, 0.312, 15.302], [5.564, 7.249, 17.953], [10.032, 6.837, 15.29], [7.614, 5.208, 14.227], [8.666, 1.991, 14.671], [10.479, 2.195, 19.479], [6.35, 3.781, 15.876], [5.239, 5.331, 19.515], [10.708, 3.986, 16.003], [9.698, 4.178, 15.166], [6.148, 1.087, 13.535]]}, "run_times": ["melt and quench of 2 cells with the learned potential PET-MAD, 64 runs (162 atoms): 2,868 to 6,389 s each on 4 vCPUs (AMD EPYC).", "r²SCAN relaxation, 128 runs (162 atoms): 114 to 1,656 s each on 16 vCPUs (AMD EPYC, Intel Xeon).", "HSE06 single point, 4 runs (162 atoms): 556 to 766 s each on 16 vCPUs (AMD EPYC, Intel Xeon)."]}